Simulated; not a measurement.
{"formula": "CsNiPdF5", "space_group": "Imma", "property": "lattice thermal conductivity", "of": {"temperature_K": 300}, "method": {"name": "the phonons' Boltzmann equation with three-phonon, four-phonon and isotope scattering but none by spins, and wave-like tunnelling between branches, on forces from r²SCAN+U", "program": "The DFT code, phono3py 4.13 and FourPhonon 1.3, with our own scripts for the force constants", "known_error": "In our test of r²SCAN near 300 K on 7 crystals with such strongly damped phonons, it was typically a factor of 1.4 from the measured value, and mostly too low. None of those was a metal or a magnet, or held hydrogen."}, "notes": ["The crystal is taken as perfectly ordered, and any mixing of its elements on one kind of site, as in a solid solution, would usually lower the conductivity, and greatly if their masses differ widely.", "The conductivity is a mean over directions, for the perfect lattice as it is at 0 K, whether or not that survives to this temperature.", "The force constants were fitted to the forces in 86 randomly displaced supercells, with Born charges found by perturbation theory with PBEsol+U, on the crystal as relaxed in that, with a U of 6.2 eV on Ni.", "The forces are those of the antiferromagnetic state that was calculated, at 0 K. Heat that the spins carry is left out, and so is their scattering of phonons. That scattering would lower the lattice's part, above all where the spins are disordered. In our test at 300 K, MnF₂, MnO and MnTe, and NiO and Fe₂O₃ with a U, came out at 0.7 to 1.4 times their measured conductivities, but Cr₂O₃ at 3.4 times.", "The strongest bonds set the cubic forces' share, which says little of a loosely held atom.", "The carriers' medians are weighted by the heat that each mode carries, and that of the free path needn't be the product of the other two. These medians follow whichever modes still carry the heat, so more scattering can raise them.", "The carriers' speed along a direction is only its part that way, and the figures that name no direction are of the mean.", "Branches are counted from the lowest at each wavevector.", "The phonons' mesh has 490 wavevectors, and a listed mode's share of the heat is that of all its equivalent wavevectors together. The modes nearest Γ also stand for the longer waves that the mesh misses, so their shares, and those of the lowest frequencies, depend on the mesh. The four-phonon rates are sampled at random, so the lifetime and share of a mode that is scattered mostly that way can be far off.", "Tunnelling between branches is in the conductivity, and is left out of the shares of the heat and of the medians.", "An element's sites are numbered in the order in which the structure lists them.", "The heat capacity and the diffusivity too are the vibrations' alone.", "Wavevectors q are in the reciprocal axes of the conventional cell.", "The remaining notes are on the crystal's structure and ground state.", "In our tests on five chlorides and bromides, the gap in r²SCAN with a U was up to 1.5 eV too narrow. We have tested no fluoride, whose gap may be several eV too narrow.", "r²SCAN+U can choose the wrong magnetic order, or give one to a crystal that really has none."], "caution": "Some of these results are doubtful; see the notes after them.", "structure": {"cell": {"a": 6.464, "b": 7.544, "c": 10.553}, "sites": [["Cs", "4e", 0, 0.25, 0.6179], ["Ni", "4a", 0, 0, 0], ["Pd", "4c", 0.25, 0.25, 0.25], ["F", "4e", 0, 0.25, 0.9308], ["F", "16j", 0.2291, 0.0638, 0.1196]], "relaxed_in": "r²SCAN+U (U = 2.4 eV on Ni)", "starting_structure": "a calculated one from the Materials Project"}, "values": {"conductivity_W_per_m_K": 1.1, "conductivity_by_axis_W_per_m_K": {"a": 0.62, "b": 1.4, "c": 1.2}, "isotopically_pure_conductivity_W_per_m_K": 1.1, "conductivity_in_100_nm_grains_W_per_m_K": 1.0, "conductivity_by_axis_within_one_100_nm_grain_W_per_m_K": {"a": 0.6, "b": 1.3, "c": 1.2}, "frequency_below_which_heat_is_carried_in_100_nm_grains_cm-1": {"50%": 117, "90%": 339}, "percent_of_heat_by_the_lowest_three_branches_in_100_nm_grains": 20, "lattice_thermal_diffusivity_mm2_per_s": 0.48, "isochoric_heat_capacity_MJ_per_m3_K": 2.23, "heat_carriers": {"median_free_path_nm": 1.1, "median_speed_km_per_s": 1.6, "median_lifetime_ps": 0.74, "percent_of_heat_capacity_that_carries_half_the_heat": 9.6}, "heat_carriers_along_the_best_direction": {"median_speed_km_per_s": 1.3, "median_lifetime_ps": 0.75, "percent_of_heat_capacity_that_carries_half_the_heat": 5.8}, "heat_carriers_along_the_worst_direction": {"median_speed_km_per_s": 1.1, "median_lifetime_ps": 0.9, "percent_of_heat_capacity_that_carries_half_the_heat": 3.0}, "frequency_below_which_heat_is_carried_cm-1": {"50%": 112, "90%": 335}, "percent_of_heat_by_frequency_cm-1": {"0 to 50": 30, "50 to 100": 18, "100 to 150": 12, "150 to 200": 8, "200 to 250": 7, "250 to 300": 9, "300 to 350": 6, "350 to 400": 2, "400 to 450": 0, "450 to 500": 2, "over 500": 4}, "percent_of_heat_by_branch": {"1": 6, "2": 10, "3": 6, "4": 7, "5": 6, "6": 2, "7 to 48": 63}, "modes_that_carry_the_most_heat": [{"branch": 2, "at": "q = (0, 0, 1/5)", "equivalent_wavevectors": 2, "frequency_cm-1": 17, "speed_km_per_s": 2.5, "lifetime_ps": 29, "percent_of_heat": 3.3}, {"branch": 2, "at": "q = (1/7, 0, 1/5)", "equivalent_wavevectors": 4, "frequency_cm-1": 21, "speed_km_per_s": 2.4, "lifetime_ps": 6.5, "percent_of_heat": 1.2}, {"branch": 3, "at": "q = (1/7, 0, 0)", "equivalent_wavevectors": 2, "frequency_cm-1": 22, "speed_km_per_s": 2.9, "lifetime_ps": 6.0, "percent_of_heat": 1.1}, {"branch": 3, "at": "q = (0, 1/7, 0)", "equivalent_wavevectors": 2, "frequency_cm-1": 31, "speed_km_per_s": 4.6, "lifetime_ps": 2.8, "percent_of_heat": 1.0}, {"branch": 1, "at": "q = (1/7, 0, 1/5)", "equivalent_wavevectors": 4, "frequency_cm-1": 18, "speed_km_per_s": 1.7, "lifetime_ps": 10, "percent_of_heat": 1.0}, {"branch": 1, "at": "q = (0, 0, 1/5)", "equivalent_wavevectors": 2, "frequency_cm-1": 7, "speed_km_per_s": 1.1, "lifetime_ps": 40, "percent_of_heat": 0.9}, {"branch": 2, "at": "q = (1/7, 1/7, 0)", "equivalent_wavevectors": 4, "frequency_cm-1": 17, "speed_km_per_s": 1.6, "lifetime_ps": 8.9, "percent_of_heat": 0.8}, {"branch": 5, "at": "q = (1/7, 1/7, 4/5)", "equivalent_wavevectors": 8, "frequency_cm-1": 47, "speed_km_per_s": 3.0, "lifetime_ps": 1.8, "percent_of_heat": 0.7}], "heat_capacity_weighted_anharmonic_linewidth_percent_of_frequency": 8.0, "that_linewidth_without_four_phonon_scattering_percent": 4.8, "cubic_forces_at_classical_thermal_displacements_percent_of_harmonic": 21, "four_phonon_percent_of_heat_carrying_phonons_scattering": 29, "tunnelling_percent_of_conductivity": 38}, "ground_state": {"method": "r²SCAN+U", "program": "dft", "energy_above_hull_meV_per_atom": 0, "magnetic_order": "antiferromagnetic"}, "notes_on_the_results": {"notes": ["The conductivity would be 34% higher without four-phonon scattering, and 1% lower in the relaxation-time approximation.", "Our own correction for the longest sound waves, which phono3py's mesh samples poorly, gives 3% of the conductivity.", "The grains' walls are taken to scatter every phonon. The conductivity in grains includes 0.41 W/(m K) of tunnelling, which was calculated again with the walls' scattering added to the modes' widths. The values by axis within one grain include tunnelling.", "Tunnelling isn't calculated again for the mean values without four-phonon scattering and with one isotope of each element, but is held at 0.41 W/(m K).", "By the fitted force constants, the lowest optical mode at Γ is 28 cm⁻¹, moving the atoms mostly along c, with 66% of its kinetic energy on Cs, 14% on Pd and 13% on F (11% on F2); and the lowest mode of the waves that double the cell, at the zone-boundary point q = (0, 0, 1), is 17 cm⁻¹, with 52% of its kinetic energy on F (45% on F2), 29% on Cs and 18% on Ni. Under 40 cm⁻¹ the fit can be off by tens of cm⁻¹, and can hide a weak instability. A mode can be low because its atoms are heavy, so these shares needn't show which atom is held most loosely.", "At 300 K its phonons are strongly damped. Heat then also shifts their frequencies, which is left out, and can change the value by a third or more.", "In its harmonic spectrum, by frozen waves, a mode at Γ or on the zone's boundary is too soft, beside the calculation's noise, to be sure of its frequency or that it's real."]}, "run_times": {"this_property": ["Drawing of randomly displaced supercells: 2 s on 4 vCPUs (Intel Xeon).", "r²SCAN+U single point, 90 runs (spin-polarised): from 17 s (48 atoms, 9 k-points) to 87 s (80 atoms, 12 k-points) on 16 vCPUs (AMD EPYC), summing to 71 min.", "PBEsol+U single point (16 atoms, 45 k-points, spin-polarised): 13 s on 4 vCPUs (AMD EPYC).", "PBEsol+U single point, 2 runs (16 atoms, spin-polarised): 13 s (144 k-points) and 14 s (192 k-points) on 16 vCPUs (AMD EPYC).", "PBEsol+U relaxation (16 atoms, 72 k-points, spin-polarised, 5 steps): 8 s on 16 vCPUs (AMD EPYC).", "PBEsol+U single point with band energies, 2 runs (16 atoms, 144 k-points, spin-polarised): 12 s (bands at 11 k-points) and 30 s (bands at 164 k-points) on 16 vCPUs (AMD EPYC).", "PBEsol+U DFPT permittivity and Born charges with their ground state (16 atoms, 96 k-points, further k-points of its own for the field's response, spin-polarised): 2.1 min on 16 vCPUs (AMD EPYC).", "phono3py and FourPhonon, phonon Boltzmann transport with three-phonon scattering and randomly sampled four-phonon processes, after a fit of force constants to given forces (16 atoms, 490 three-phonon q-points): 6.2 min on 16 vCPUs (Intel Xeon).", "Together these used 21 vCPU-hours."]}}